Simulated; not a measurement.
{"formula": "Sr3P4", "space_group": "Fdd2", "property": "point defect", "of": {"defect": "P vacancy", "site": ["P", "16b", 0.0915, 0.1726, 0.9948]}, "method": {"name": "DD-RSH-CAM supercell at one k-point, with the atoms held where r²SCAN+rVV10 left them after a search in PBEsol, and corrected for its size", "program": "VASP 6.6.1, with our DFT code for the band gap and the permittivities, and pydefect 0.10.1 for the correction", "known_error": "This sort of defect wasn't checked systematically, but donors' levels deeper than 0.1 eV were 0.4 eV from measured ones on average, and anion vacancies' 0.2 eV."}, "notes": ["A shallow level's depth isn't the hybrid's own, since the model takes its mass and permittivity from the study in r²SCAN."], "caution": "Some of these results are doubtful; see the notes after them.", "values": {"host_band_gap_eV": 1.6, "stable_charges": [1, 0], "further_charges_may_be_stable": true, "transition_levels": [{"charges": "+1/0", "above_valence_band_eV": 1.55, "below_conduction_band_eV": 0.05, "kind": "shallow donor"}]}, "structure": {"cell": {"a": 14.26, "b": 17.33, "c": 5.833}, "sites": [["Sr", "8a", 0, 0, 0], ["Sr", "16b", 0.0022, 0.1684, 0.5048], ["P", "16b", 0.0808, 0.4988, 1.002], ["P", "16b", 0.0915, 0.1726, 0.9948]], "relaxed_in": "r²SCAN+rVV10", "starting_structure": "a measured one from the Crystallography Open Database"}, "ground_state": {"method": "r²SCAN+rVV10", "program": "our DFT code", "energy_above_hull_meV_per_atom": 0, "magnetic_order": "none"}, "notes_on_the_results": {"notes": ["Charges from +3 to −1 were calculated, in a supercell of 56 atoms whose images lie 11.7 Å apart. There, at one mean-value k-point, away from Γ, VASP relaxed eight defect structures with PBEsol, and then, with r²SCAN+rVV10, the best at each charge that the defect held. A relaxation stops, often at its first step in the second functional, once it is predicted to gain under 4 meV more in the first or 8 meV in the second, and that gain is counted. One that runs out of steps may have up to 50 meV left. The size correction (after Kumagai and Oba) uses a static permittivity of 12.3 to 16.3 by axis. Of two sites it is on the one that is lowest at a charge of +1, by 0.83 eV in PBEsol. Its other charges were started only there, and on another site its levels may differ.", "VASP then ran DD-RSH-CAM on three of the defect's structures and on the perfect cell, with the atoms held. Those are the states that were stable in r²SCAN or might become so, and the hybrid hasn't tested any other charge. The valence-band top is the perfect cell's highest level, moved by r²SCAN's step from its k-point to the true top, and the gap of 1.6 eV is DD-RSH-CAM's by our DFT code. DD-RSH-CAM's share of exact exchange falls from 100% at short range to 12% at long range, which is the inverse of the crystal's electronic permittivity, and is half way between at 0.4 Å.", "As the Fermi level rises through the gap, the defect's charge seems to go from +1 to 0. (+1/0) is shallow: no deeper state of its electron was found, and a hydrogen-like model with a calculated band mass of 0.77 free-electron masses binds it by roughly 0.052 eV. No negative state was found to be stable in the gap (but no starting structure put a second electron into the first one's distortion).", "Counting from the valence-band top, the study from r²SCAN+rVV10's energies, in HSE06's gap of 1.5 eV, has (+1/0) at 1.41 eV. That puts (+1/0) 0.09 eV below HSE06's conduction-band bottom. That study's energy at a charge of 0 isn't plain r²SCAN's, whose self-interaction tends to spread a carrier. The trapped electron's energy is taken from its orbital, as calculated in the same structure without that carrier. Not all of that study's levels are settled.", "At a charge of +1, its nearest P (at first 2.23 Å away) moves about 0.1 Å inwards.", "The study in r²SCAN has these doubts, which the hybrid hasn't tested. A separate search, for the crystal's doping limits, found this defect lower, with a formation energy at the valence-band top of 1.97 eV at a charge of −1, though perhaps on another site. So a stable charge or a level may be missing or wrong here.", "The remaining notes are on the crystal's structure and ground state.", "At its size, the gap in r²SCAN+rVV10 is typically 20 to 40% too narrow, by our tests, and can be under half the real one."]}, "run_times": {"this_property": ["Our DFT code, r²SCAN DFPT permittivity and Born charges with their ground state (14 atoms, 81 k-points, further k-points of its own for the field's response): 36 s on 16 vCPUs (AMD EPYC).", "Our DFT code, RPA@r²SCAN dielectric matrix at one q-point with its ground state (14 atoms, 3 k-points, 1,503 empty bands, 150 eV screening cutoff): 78 s on 16 vCPUs (AMD EPYC).", "Our DFT code, DD-RSH-CAM single point (14 atoms, 75 k-points): 4.4 min on 16 vCPUs (AMD EPYC).", "Our DFT code, DD-RSH-CAM's screened stand-in single point with band energies (14 atoms, 75 k-points, bands at 4 k-points): 7.5 min on 16 vCPUs (AMD EPYC).", "Our DFT code, r²SCAN single point, 2 runs (14 atoms): 14 s (24 k-points) and 38 s (160 k-points) on 4 vCPUs (AMD EPYC).", "Our DFT code, r²SCAN single point with band energies (14 atoms, 24 k-points, bands at 45 k-points): 9 s on 16 vCPUs (AMD EPYC).", "Our DFT code, r²SCAN single point with band energies, 3 runs (14 atoms): from 17 s (24 k-points, bands at 15 k-points) to 23 s (24 k-points, bands at 26 k-points) on 4 vCPUs (AMD EPYC), summing to 60 s.", "Our DFT code, HSE06 single point with band energies (14 atoms, 75 k-points, bands at 4 k-points): 4.7 min on 16 vCPUs (AMD EPYC).", "Our DFT code, r²SCAN DFPT Γ-point phonons, permittivity and Born charges with their ground state (14 atoms, 81 k-points, further k-points of its own for the field's response): 76 s on 16 vCPUs (AMD EPYC).", "pydefect, finite-size charge corrections, 14 runs: 2 to 3 s each on 4 vCPUs, summing to 30 s.", "Its runs, timed or not, include those on the perfect crystal, and the semilocal search for the defect's structures."]}}